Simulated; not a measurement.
{"formula": "CeO2", "space_group": "Fm-3m", "property": "the optical frequencies, with the atoms that move in each", "method": {"name": "lattice dynamics at Γ, starting from the crystal as relaxed in r²SCAN", "program": "our DFT code", "run_in": "r²SCAN", "as_run": ["Our DFT code calculated the vibrations at Γ by perturbation theory in r²SCAN, for the relaxed crystal."], "in_general": "The harmonic frequencies at the zone centre of the primitive cell are calculated in the ground state's own method and magnetic order, for a metal or an insulator. They leave out the longitudinal shift, anharmonicity and the rest of the zone, so they can't show that a crystal is stable. Against 15 or more crystals' measurements, r²SCAN's and HSE06's highest frequency was typically 2 or 3% off, more if soft. Our DFT code gives the force constants, or VASP the forces on displaced atoms, from which our own scripts take them. The scripts impose the crystal's symmetry and the acoustic sum rule, and find the modes."}, "notes": ["Our DFT code calculated the vibrations at Γ by perturbation theory in r²SCAN, for the relaxed crystal."], "structure": {"cell": {"a": 5.438}, "sites": [["Ce", "4a", 0, 0, 0], ["O", "8c", 0.25, 0.25, 0.25]], "relaxed_in": "r²SCAN", "starting_structure": "a measured one from the Crystallography Open Database"}, "values": {"lowest_optical_vibration_at_Γ_in_cm⁻¹": 267, "highest_vibration_at_Γ_without_the_longitudinal_shift_in_cm⁻¹": 435}, "notes_on_the_results": {"notes": ["Optical vibrations at Γ in cm⁻¹, each with the element that has the largest share of its kinetic energy: 267 (×3, 81% O), 435 (×3, 100% O). In a polar crystal these are the transverse frequencies.", "Each element's frequency in cm⁻¹, if one of its atoms moved in every primitive cell, all in step, with the other atoms held, as a root mean square over sites and directions: Ce 115 and O 352. That leaves out the forces between an atom and its own copies, the nearest 3.8 Å away, so an atom that moved alone could be far faster. The root mean square of all the frequencies at Γ, with the three acoustic ones as zero, is 295 cm⁻¹."]}, "run_times": {"this_calculation": ["Our DFT code, r²SCAN DFPT Γ-point phonons with their ground state (3 atoms, 7×7×7 k-mesh): 25 s on 4 vCPUs (Intel Xeon)."]}}